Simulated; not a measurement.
{"formula": "Rb3Ga(IO3)6", "space_group": "P-1", "property": "electric field gradients and quadrupole couplings", "method": {"name": "r²SCAN", "program": "dft", "known_error": "In our tests on 74 crystals, 83 quadrupole couplings of various elements lay typically 10% from the measured ones, and within 25% four times in five, though small ones can be far off."}, "notes": ["The gradients are for atoms at rest. Vzz is the tensor's principal value of largest size. A coupling is the size of eQVzz/h, for the isotope's tabulated quadrupole moment Q (Stone, IAEA, INDC(NDS)-0833, 2021). A site's number counts its element's sites in the structure's order.", "Spin–orbit coupling is left out, which can move the gradients at and beside I. In our tests it moved some heavy elements' by next to nothing, and Bi's in Bi₂Se₃ by over half.", "The remaining notes are on the crystal's structure and ground state.", "The gap in r²SCAN is typically 20 to 30% too narrow, by our tests."], "caution": "Some of these results are doubtful; see the notes after them.", "values": {"sites": {"Rb1": {"Vzz_1e21_V_per_m2": -6.11, "asymmetry": 0.88, "isotope": "87Rb", "quadrupole_coupling_size_MHz": 19.7, "highest_NQR_line_MHz": 11.0}, "Rb2": {"Vzz_1e21_V_per_m2": 3.23, "asymmetry": 0.39, "isotope": "87Rb", "quadrupole_coupling_size_MHz": 10.4, "highest_NQR_line_MHz": 5.34}, "Ga": {"Vzz_1e21_V_per_m2": 2.15, "asymmetry": 0.45, "isotope": "69Ga", "quadrupole_coupling_size_MHz": 8.91, "highest_NQR_line_MHz": 4.61}, "I1": {"Vzz_1e21_V_per_m2": -56.0, "asymmetry": 0.37, "Vzz_axis": "at 52° to its shortest bond (to O)", "isotope": "127I", "quadrupole_coupling_size_MHz": 932, "highest_NQR_line_MHz": 272}, "I2": {"Vzz_1e21_V_per_m2": -53.5, "asymmetry": 0.23, "Vzz_axis": "at 57° to its shortest bond (to O)", "isotope": "127I", "quadrupole_coupling_size_MHz": 889, "highest_NQR_line_MHz": 264}, "I3": {"Vzz_1e21_V_per_m2": -54.9, "asymmetry": 0.32, "Vzz_axis": "at 54° to its shortest bond (to O)", "isotope": "127I", "quadrupole_coupling_size_MHz": 914, "highest_NQR_line_MHz": 269}, "O1": {"Vzz_1e21_V_per_m2": 14.8, "asymmetry": 0.16, "isotope": "17O", "quadrupole_coupling_size_MHz": 9.17, "highest_NQR_line_MHz": 2.74}, "O2": {"Vzz_1e21_V_per_m2": 13.9, "asymmetry": 0.03, "isotope": "17O", "quadrupole_coupling_size_MHz": 8.62, "highest_NQR_line_MHz": 2.59}, "O3": {"Vzz_1e21_V_per_m2": 13.6, "asymmetry": 0.22, "isotope": "17O", "quadrupole_coupling_size_MHz": 8.41, "highest_NQR_line_MHz": 2.5}, "O4": {"Vzz_1e21_V_per_m2": 13.6, "asymmetry": 0.06, "isotope": "17O", "quadrupole_coupling_size_MHz": 8.44, "highest_NQR_line_MHz": 2.53}, "O5": {"Vzz_1e21_V_per_m2": 14.5, "asymmetry": 0.16, "isotope": "17O", "quadrupole_coupling_size_MHz": 8.97, "highest_NQR_line_MHz": 2.68}, "O6": {"Vzz_1e21_V_per_m2": 13.6, "asymmetry": 0.24, "isotope": "17O", "quadrupole_coupling_size_MHz": 8.4, "highest_NQR_line_MHz": 2.49}, "O7": {"Vzz_1e21_V_per_m2": 13.4, "asymmetry": 0.28, "isotope": "17O", "quadrupole_coupling_size_MHz": 8.31, "highest_NQR_line_MHz": 2.46}, "O8": {"Vzz_1e21_V_per_m2": 14.1, "asymmetry": 0.21, "isotope": "17O", "quadrupole_coupling_size_MHz": 8.7, "highest_NQR_line_MHz": 2.59}, "O9": {"Vzz_1e21_V_per_m2": 15.9, "asymmetry": 0.16, "isotope": "17O", "quadrupole_coupling_size_MHz": 9.84, "highest_NQR_line_MHz": 2.94}}}, "structure": {"cell": {"a": 7.045, "b": 7.045, "c": 10.645, "alpha": 88.31, "beta": 70.58, "gamma": 73.18}, "sites": [["Rb", "1a", 0, 0, 0], ["Rb", "2i", 0.1671, 0.0214, 0.6028], ["Ga", "1e", 0.5, 0.5, 0], ["I", "2i", 0.0191, 0.5317, 0.8121], ["I", "2i", 0.4087, 0.4475, 0.3562], ["I", "2i", 0.448, 0.947, 0.1871], ["O", "2i", 0.0367, 0.5469, 0.3279], ["O", "2i", 0.0879, 0.2009, 0.184], ["O", "2i", 0.1917, 0.5365, 0.0512], ["O", "2i", 0.2849, 0.1652, 0.8151], ["O", "2i", 0.3042, 0.8386, 0.3295], ["O", "2i", 0.3381, 0.5712, 0.6244], ["O", "2i", 0.4095, 0.1932, 0.3861], ["O", "2i", 0.4342, 0.7937, 0.0532], ["O", "2i", 0.4798, 0.5942, 0.8272]], "relaxed_in": "r²SCAN", "starting_structure": "a guess, made by putting other elements into another crystal's structure, and relaxing or resizing it with learned potentials"}, "ground_state": {"method": "r²SCAN", "program": "dft", "energy_above_hull_meV_per_atom": 2, "magnetic_order": "none"}, "notes_on_the_results": {"notes": ["By Löwdin's projections, I1's p orbital along the axis of Vzz holds 1.16 electrons, and the two across it 0.84 each on average; I2's p orbital along the axis of Vzz holds 1.13 electrons, and the two across it 0.84 each on average; I3's p orbital along the axis of Vzz holds 1.16 electrons, and the two across it 0.84 each on average. These counts move charge from anions to cations, so they compare only between sites with like neighbours, and to about 0.03 electron. In our tests such counts followed large changes of a gradient, but not always those of about 10%.", "Where the asymmetry is near 1, Vzz's sign and axis say little."]}, "run_times": {"this_property": ["r²SCAN single point with electric field gradients (28 atoms, 90 k-points): 27 s on 16 vCPUs (Intel Xeon).", "r²SCAN single point (28 atoms, 90 k-points): 40 s on 16 vCPUs (Intel Xeon).", "Together these used 18 vCPU-minutes."]}}